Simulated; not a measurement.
{"formula": "LuAgP2S6", "space_group": "P-31c", "property": "relaxed structure and formation energy", "method": {"name": "r²SCAN+rVV10", "program": "dft", "known_error": "On layered crystals in our tests, it missed measured formation enthalpies by 0.08 eV per atom and volumes by 1.9% on average. Its competing phases and elements may have used any of our builds. Put on one zero, their energies agreed within 0.13 meV per atom in nine of ten, but about one magnetic run in fifty ended in another state."}, "notes": ["A learned potential took the relaxation's first steps, and DFT finished it. No distortion of lower symmetry was looked for, except any that an order of spins or orbitals brings, so the crystal may be unstable against one.", "The hull is built from a list of measured and predicted phases of these elements, in the same method. Most of those were relaxed by a learned potential and then loosely by DFT, which in a few left the potential's cell as it was.", "In our tests the cohesive energies of 22 transition metals missed by 0.4 eV per atom on average, and a compound carries its elements' errors in proportion.", "Through its 6 S, Ag shares edges with 3 Lu, and corners with 6 P. Through its 6 S, Lu shares edges with 3 Ag, and corners with 6 P. Through its 3 S, P shares corners with 3 Ag and 3 Lu.", "Our list of phases has no other structure of this formula, so none was compared.", "r²SCAN+rVV10 puts Cu's and Ag's filled d levels too high, so such a compound's gap is typically 0.6 to 1.1 eV too narrow, and can close."], "values": {"formation_energy_eV_per_atom": -0.82, "energy_above_hull_meV_per_atom": 0, "cohesive_energy_eV_per_atom": 4.15, "band_gap_eV": 2.55, "gap_is_direct": false, "least_direct_gap_eV": 2.6, "density_g_per_cm3": 4.07, "volume_Å3_per_atom": 21.9, "magnetic_order": "none", "dimensions_of_bonding": 2, "is_polar": false, "nearest_neighbours_Å": {"P–S": 2.03, "Lu–S": 2.69, "Ag–S": 2.79}, "neighbours": {"Ag": "6 S at 2.79 Å [AgS₆ octahedron, angles 87 to 95°]", "Lu": "6 S at 2.69 Å [LuS₆ octahedron, angles 85 to 100°]", "P": "3 S at 2.03 Å and 1 P at 2.23 Å", "S": "1 P at 2.03 Å, 1 Lu at 2.69 Å and 1 Ag at 2.79 Å"}, "shortest_distances_of_other_pairs_Å": {"Ag–Lu": 3.61}, "lowest_mixture_of_other_formulas": [{"formula": "LuPS4", "space_group": "P2_1/c", "share_of_atoms": 0.6, "formation_energy_eV_per_atom": -1.168, "structure_is_from": "the Materials Project"}, {"formula": "Ag2PS3", "space_group": "P2_12_12_1", "share_of_atoms": 0.3, "formation_energy_eV_per_atom": -0.262, "structure_is_from": "the Materials Project"}, {"formula": "PS", "space_group": "P2_1/c", "share_of_atoms": 0.1, "formation_energy_eV_per_atom": -0.182, "structure_is_by_analogy": true}], "energy_above_that_mixture_meV_per_atom": -22}, "structure": {"cell": {"a": 6.246, "c": 12.963}, "sites": [["Ag", "2c", "1/3", "2/3", 0.25], ["Lu", "2a", 0, 0, 0.25], ["P", "4f", "1/3", "2/3", 0.664], ["S", "12i", 0.0294, 0.348, 0.6197]], "relaxed_in": "r²SCAN+rVV10", "before_relaxation": {"source": "a guess, made by putting other elements into another crystal's structure, and relaxing or resizing it with learned potentials", "space_group": "P-31c", "cell": {"a": 6.279, "c": 13.702}, "sites": [["Ag", "2c", "1/3", "2/3", 0.25], ["Lu", "2a", 0, 0, 0.25], ["P", "4f", "1/3", "2/3", 0.6685], ["S", "12i", 0.032, 0.3503, 0.6259]]}}, "notes_on_the_results": {"notes": ["The strongest bonds, judged by their lengths, form layers, and the shortest contact between those is S–S at 3.74 Å.", "The formation energy is relative to fcc Ag, hcp Lu (ferromagnetic in r²SCAN+rVV10, unlike the real metal; the moments lower that metal by about 25 meV per Lu atom), black P (measured enthalpies usually start from red P or else from white P, which lies higher) and orthorhombic S₈.", "The PS in the mixture lies 24 meV per atom below a measured form, which is in space group C2/c (COD 2106562).", "The relaxed crystal is itself among the listed phases, one built by analogy with a form of TmAgP₂Se₆.", "No moments survive from a start with parallel spins.", "The band gap is indirect, from a point near k = (0.23, 0.23, 0.21) to a point near k = (0.64, −0.29, 0.11). At their nearest, the two edges' k-points lie 0.25 Å⁻¹ apart. The least direct gap lies at a point near k = (0.29, 0.29, 0.06). Here k is in the reciprocal axes of the conventional cell."]}, "run_times": {"relaxation_and_ground_state": ["The learned potential PET-MAD, first guess at the structure, which DFT may not use (20 atoms): 10 s on 4 vCPUs (AMD EPYC).", "r²SCAN+rVV10 single point (20 atoms, 32 k-points, spin-polarised): 24 s on 4 vCPUs (Intel Xeon).", "r²SCAN+rVV10 relaxation, 2 runs (20 atoms): 7 s (108 k-points, 2 steps) and 11 s (32 k-points, 7 steps) on 16 vCPUs.", "r²SCAN+rVV10 single point with band energies, 3 runs (20 atoms, 32 k-points): from 12 s (bands at 25 k-points) to 20 s (bands at 26 k-points) on 16 vCPUs (Intel Xeon), summing to 46 s.", "Together these used 19 vCPU-minutes."]}}